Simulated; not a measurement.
{"series": "Fluorite oxides with 2 Sc on cation sites and 1 anion vacancy, in a cell of 32 formula units, as a (111) film at +2% strain", "what_changes": "the host", "about": "These values are gathered from the members' own records, and the series may have further members that aren't given here. A pair of members is compared in the methods that have both. The methods disagree on it if two put it in opposite orders, each by more than any stated margin, and it's otherwise too close to tell if one is within that margin. Signs are counted likewise. A percentage is null where the mean size is within the margin. Agreement between methods doesn't show that they're right.", "quantities": [{"quantity": "the monoclinic (P2₁/c) phase's energy over that of the polar phase in the film's named orientation, in meV per formula unit"}, {"quantity": "the tetragonal (P4₂/nmc) phase's energy over that of the polar phase in the film's named orientation, in meV per formula unit"}, {"quantity": "the best-oriented polar phase's energy over that of the polar phase in the film's named orientation, in meV per formula unit"}, {"quantity": "the polar phase's gap, in eV", "methods_and_checks": ["DFT, from structures that the learned potential PET-MAD proposed. Each semilocal functional has its own relaxations, and any other method is a single point on those of r²SCAN+rVV10. A film is a bulk cell, strained from its own composition's stress-free polar phase. The gap counts a defect's level. The nearest checks against measurements follow. The HSE06 gap, against a film of Hf0.5Zr0.5O2: 6% too high on 1 value (mark 10%). This met our marks."], "members": [{"member": "Hf0.5Zr0.5O2", "r²SCAN+rVV10": 3.91, "r²SCAN": 3.99, "PBEsol": 3.53, "LDA": 3.49, "HSE06": 5.06}, {"member": "HfO2", "r²SCAN+rVV10": 3.97, "r²SCAN": 4.06, "PBEsol": 3.6, "LDA": 3.54, "HSE06": 5.14}, {"member": "ZrO2", "r²SCAN+rVV10": 3.86, "r²SCAN": 3.93, "PBEsol": 3.48, "LDA": 3.45, "HSE06": 5.0}], "agreement": {"margin": 0.03, "all methods": {"on_each_member's_sign": {"agree": 3, "disagree": 0}, "on_each_pair's_order": {"agree": 3, "disagree": 0}}, "r²SCAN against r²SCAN+rVV10": {"on_each_member's_sign": {"agree": 3, "disagree": 0}, "on_each_pair's_order": {"agree": 3, "disagree": 0}, "mean_difference": 0.08, "mean_absolute_difference_as_percent_of_the_mean_size": 2.0, "mean_absolute_difference_in_changes_between_members_as_percent_of_their_mean_size": 18.2}, "PBEsol against r²SCAN+rVV10": {"on_each_member's_sign": {"agree": 3, "disagree": 0}, "on_each_pair's_order": {"agree": 3, "disagree": 0}, "mean_difference": -0.377, "mean_absolute_difference_as_percent_of_the_mean_size": 9.6, "mean_absolute_difference_in_changes_between_members_as_percent_of_their_mean_size": 9.1}, "LDA against r²SCAN+rVV10": {"on_each_member's_sign": {"agree": 3, "disagree": 0}, "on_each_pair's_order": {"agree": 3, "disagree": 0}, "mean_difference": -0.42, "mean_absolute_difference_as_percent_of_the_mean_size": 10.7, "mean_absolute_difference_in_changes_between_members_as_percent_of_their_mean_size": 18.2}, "HSE06 against r²SCAN+rVV10": {"on_each_member's_sign": {"agree": 3, "disagree": 0}, "on_each_pair's_order": {"agree": 3, "disagree": 0}, "mean_difference": 1.15, "mean_absolute_difference_as_percent_of_the_mean_size": 29.5, "mean_absolute_difference_in_changes_between_members_as_percent_of_their_mean_size": 27.3}}}, {"quantity": "the barrier to uniform reversal by the tetragonal structure, in meV per formula unit"}, {"quantity": "the barrier to uniform reversal across the cation planes, in meV per formula unit"}, {"quantity": "the barrier on the lowest free path found, in meV per formula unit"}, {"quantity": "the polarisation that reverses by the tetragonal structure, in μC/cm²", "methods_and_checks": ["DFT, from structures that the learned potential PET-MAD proposed. Each semilocal functional has its own relaxations, and any other method is a single point on those of r²SCAN+rVV10. A film is a bulk cell, strained from its own composition's stress-free polar phase. The nearest checks against measurements follow, for r²SCAN+rVV10. The polarisation by the tetragonal route, against spontaneous ones inferred from Y-doped HfO2 films: 12% off on 3 values (mark 20%). This met our marks. That polarisation, against √3 times the remanent one of (111) HfO2 films with Ce, Y or Zr: 2.1 times as large on 5 values (mark 20%); the changes are 46% off; 2 of 2 go the right way. This missed our marks. A remanent value counts only the part of a film that is polar and switches."], "members": [{"member": "Hf0.5Zr0.5O2", "r²SCAN+rVV10": 44.8, "r²SCAN": 42.6, "PBEsol": 45.5, "LDA": 48.0}, {"member": "HfO2", "r²SCAN+rVV10": 45.2, "r²SCAN": 43.1, "PBEsol": 45.8, "LDA": 48.5}, {"member": "ZrO2", "r²SCAN+rVV10": 43.7, "r²SCAN": 41.4, "PBEsol": 44.7, "LDA": 46.9}], "agreement": {"margin": 0.3, "all methods": {"on_each_member's_sign": {"agree": 3, "disagree": 0}, "on_each_pair's_order": {"agree": 2, "disagree": 0, "too_close_to_tell": 1}}, "r²SCAN against r²SCAN+rVV10": {"on_each_member's_sign": {"agree": 3, "disagree": 0}, "on_each_pair's_order": {"agree": 3, "disagree": 0}, "mean_difference": -2.2, "mean_absolute_difference_as_percent_of_the_mean_size": 4.9, "mean_absolute_difference_in_changes_between_members_as_percent_of_their_mean_size": 13.3}, "PBEsol against r²SCAN+rVV10": {"on_each_member's_sign": {"agree": 3, "disagree": 0}, "on_each_pair's_order": {"agree": 2, "disagree": 0, "too_close_to_tell": 1}, "mean_difference": 0.767, "mean_absolute_difference_as_percent_of_the_mean_size": 1.7, "mean_absolute_difference_in_changes_between_members_as_percent_of_their_mean_size": 26.7}, "LDA against r²SCAN+rVV10": {"on_each_member's_sign": {"agree": 3, "disagree": 0}, "on_each_pair's_order": {"agree": 3, "disagree": 0}, "mean_difference": 3.23, "mean_absolute_difference_as_percent_of_the_mean_size": 7.3, "mean_absolute_difference_in_changes_between_members_as_percent_of_their_mean_size": 6.7}}}, {"quantity": "the polarisation that reverses across the cation planes, in μC/cm²", "methods_and_checks": ["DFT, from structures that the learned potential PET-MAD proposed. Each semilocal functional has its own relaxations, and any other method is a single point on those of r²SCAN+rVV10. A film is a bulk cell, strained from its own composition's stress-free polar phase. The nearest checks against measurements follow, for r²SCAN+rVV10. The polarisation by the tetragonal route, against spontaneous ones inferred from Y-doped HfO2 films: 12% off on 3 values (mark 20%). This met our marks. That polarisation, against √3 times the remanent one of (111) HfO2 films with Ce, Y or Zr: 2.1 times as large on 5 values (mark 20%); the changes are 46% off; 2 of 2 go the right way. This missed our marks. A remanent value counts only the part of a film that is polar and switches."], "members": [{"member": "Hf0.5Zr0.5O2", "r²SCAN+rVV10": 70.0, "r²SCAN": 71.5, "PBEsol": 69.7, "LDA": 69.3}, {"member": "HfO2", "r²SCAN+rVV10": 70.6, "r²SCAN": 71.9, "PBEsol": 70.1, "LDA": 69.6}, {"member": "ZrO2", "r²SCAN+rVV10": 70.3, "r²SCAN": 72.0, "PBEsol": 70.0, "LDA": 69.8}], "agreement": {"margin": 0.3, "all methods": {"on_each_member's_sign": {"agree": 3, "disagree": 0}, "on_each_pair's_order": {"agree": 0, "disagree": 0, "too_close_to_tell": 3}}, "r²SCAN against r²SCAN+rVV10": {"on_each_member's_sign": {"agree": 3, "disagree": 0}, "on_each_pair's_order": {"agree": 1, "disagree": 0, "too_close_to_tell": 2}, "mean_difference": 1.5, "mean_absolute_difference_as_percent_of_the_mean_size": 2.1, "mean_absolute_difference_in_changes_between_members_as_percent_of_their_mean_size": 66.7}, "PBEsol against r²SCAN+rVV10": {"on_each_member's_sign": {"agree": 3, "disagree": 0}, "on_each_pair's_order": {"agree": 1, "disagree": 0, "too_close_to_tell": 2}, "mean_difference": -0.367, "mean_absolute_difference_as_percent_of_the_mean_size": 0.5, "mean_absolute_difference_in_changes_between_members_as_percent_of_their_mean_size": 33.3}, "LDA against r²SCAN+rVV10": {"on_each_member's_sign": {"agree": 3, "disagree": 0}, "on_each_pair's_order": {"agree": 0, "disagree": 0, "too_close_to_tell": 3}, "mean_difference": -0.733, "mean_absolute_difference_as_percent_of_the_mean_size": 1.0, "mean_absolute_difference_in_changes_between_members_as_percent_of_their_mean_size": 83.3}}}]}